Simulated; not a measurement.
{"material": "amorphous SiO₂/largely crystalline HfO₂ with an oxide layer of 75% Sr and 25% Tc", "family": "dipole layers between amorphous silica and largely crystalline hafnia", "design": {"dopant": "Tc", "codopant": "Sr", "share": 75}, "added_cations_1e14_per_cm2": {"Sr": 5.44, "Tc": 1.81}, "method": "Learned potentials made this structure. NEP89 quenched the two films, and PET-MAD relaxed them, and then, with every mass set to 25 u, melted the middle of the stack at 5000 K, held it at 3200 K for 4.5 ps, cooled it to 1400 K in 9 ps and then to 100 K, and relaxed it. r²SCAN at 500 eV (PAW, Γ point, dipole correction) then relaxed it for up to 12 steps, towards 0.12 eV/Å. Atoms tagged 0 stayed where the potentials put them, and those tagged 2 moved as one body. The undoped stacks' and crystalline oxides' values were calculated beforehand in the DFT code, with the same PAW files. A threshold shift is the vacuum step of a blank, which is the same stack with a layer of HfO₂, less this stack's. In trials with Tc alone, no chain of bonds joined the silica to the hafnia in 8 of 11 cells. The shift of such a cell is that of two separate faces with the oxide between them, and not of a bonded gate stack.", "check_against_measurements": "This method missed its check: for six elements, differences between mean shifts were 0.32 V off, where 0.25 was allowed and predicting no change gives 0.44. That supports a large change's direction, and not its size. The other quantities are unchecked. Measured with Sr alone, in other stacks: the most negative of five caps of unknown dose (Kirsch et al., Applied Physics Letters, 2008), whose shifts were 0.25 to 0.6 V in size (Sivasubramani et al., VLSI Symposium 2007). No measured shift was compared for Tc.", "limits": "There is no silicon channel, gate metal or fixed charge, and the layer was put at the interface by hand. The potentials have no explicit long-range electrostatics. PET-MAD's energies favour large dipoles more than r²SCAN's do, so it probably exaggerates differences between layers. The slab's free faces can set its gap. The melt's height is fixed by an assumed volume for each oxide, which the added thickness mostly repeats.", "note": "This is one small glass. Its step scatters from glass to glass by 0.6 to 1.2 V, depending on the layer, so only the mean of many is a prediction. A state's shares are as the DFT code divides it among the atoms, and another division would give other shares.", "zero_of_the_shifts": "The blank only adds HfO₂ to HfO₂, which should shift nothing, yet its vacuum step lies 0.26 ± 0.05 V from that of the stack with no layer, for an unknown cause. So the zero of these shifts is unsure by about that much, and those from the blank were mostly more negative than the measured ones.", "threshold_shift_of_all_cells_V": {"mean": -0.883, "standard_error": 0.09, "cells": 110, "mean_from_the_stack_with_no_layer": -0.602}, "left_out_of_the_mean_because": "the gap was under 0.2 eV", "r2SCAN": {"vacuum_step_hafnia_less_silica_eV": -1.91, "slab_gap_eV": 0.031, "highest_filled_state_shares": {"O": 0.94, "Si": 0.05, "Hf": 0.0, "Tc": 0.0, "Sr": 0.0}, "lowest_empty_state_shares": {"O": 0.47, "Si": 0.0, "Hf": 0.02, "Tc": 0.51, "Sr": 0.01}, "threshold_shift_V": 1.136, "largest_force_left_eV_per_angstrom": 2.161, "dopants": {"Sr": {"effective_coordination_number": 5.44, "oxygen_bond_angstrom": 2.511, "share_of_its_oxygens_on_Si": 0.16, "share_of_its_oxygens_on_Hf": 0.72}, "Tc": {"effective_coordination_number": 4.28, "oxygen_bond_angstrom": 1.763, "share_of_its_oxygens_on_Si": 0.11, "share_of_its_oxygens_on_Hf": 0.33}}, "Si_O_Si_bridges": 46, "oxygens_on_one_Si": 4, "O_O_bonds": 0}, "structure_from_the_learned_potentials": {"cell_angstrom": [10.5, 10.5, 30.0], "elements": "O O O O O O Si O O O O Si O Si O O O O O O Si Si O O O Si O O Si Si O O Si O O O Si Si O O O Si O Si O Si O O O O O Si Si Si O O Si Si O Si O Si O Si O O O Si O O O Si O O O Hf O O O Hf Hf Hf O O O Hf Hf O O O O O O O O O O O Hf O O Hf O Hf O Hf O O Hf Hf O O Hf O O Hf Hf Hf O O O O O Hf Hf Hf O O O O O O Hf O O O Hf Hf O O Hf Hf O O Tc Sr Sr O O Sr O O O Tc O O Sr O O O O O Sr O Sr", "tags": "100011010110110101000100011010111101001101001011100110001101101100100010121122221211212212122221111112212112212121122112222121111212211211122212111111111111111111111", "positions_angstrom": [[1.637, 3.753, 14.321], [0.661, 9.747, 8.171], [6.392, 0.08, 5.907], [7.056, 6.276, 7.796], [9.209, 1.076, 11.804], [6.569, 4.409, 9.626], [3.548, 4.322, 8.418], [8.648, 7.05, 14.821], [1.014, 5.761, 5.548], [0.203, 5.151, 12.679], [7.315, 5.525, 11.917], [2.032, 4.522, 5.847], [2.309, 8.66, 10.164], [6.449, 9.302, 9.947], [0.21, 8.219, 6.053], [8.564, 1.996, 9.423], [8.786, 9.761, 6.896], [3.65, 5.38, 9.608], [6.623, 9.384, 8.321], [3.448, 2.837, 9.066], [7.683, 5.137, 8.727], [3.595, 8.478, 11.161], [4.848, 4.446, 7.449], [6.923, 8.059, 5.971], [3.56, 4.6, 5.196], [10.433, 5.598, 9.366], [5.035, 4.442, 11.722], [0.083, 6.417, 7.96], [1.685, 9.968, 9.415], [8.781, 2.547, 7.921], [7.219, 7.96, 10.489], [2.562, 4.586, 11.921], [1.746, 9.122, 13.376], [3.168, 9.242, 12.556], [0.452, 0.403, 5.793], [0.887, 2.485, 12.168], [10.4, 6.648, 6.35], [6.131, 1.59, 6.474], [0.408, 4.114, 9.537], [9.244, 7.3, 12.091], [1.228, 3.154, 5.398], [1.364, 3.924, 12.746], [7.602, 1.926, 7.033], [0.953, 1.858, 6.36], [0.673, 6.574, 10.481], [5.069, 4.354, 5.842], [8.803, 5.778, 9.715], [4.915, 9.122, 10.473], [7.163, 2.761, 11.546], [2.431, 1.623, 6.969], [10.278, 2.245, 7.414], [0.335, 0.995, 11.851], [7.974, 1.5, 10.834], [3.51, 1.493, 8.161], [5.62, 2.829, 5.522], [5.017, 1.381, 7.627], [7.682, 7.111, 11.793], [6.564, 4.25, 11.235], [8.871, 6.285, 5.863], [3.771, 5.346, 11.212], [0.896, 0.421, 10.456], [7.275, 6.494, 6.205], [5.314, 2.746, 15.241], [0.216, 6.671, 12.002], [2.263, 4.556, 7.459], [8.531, 4.134, 7.789], [7.03, 0.189, 10.606], [10.399, 9.663, 6.726], [6.222, 5.468, 5.45], [3.064, 0.186, 8.97], [1.915, 9.053, 14.976], [7.186, 9.444, 6.786], [2.905, 8.888, 18.597], [3.982, 10.349, 24.792], [5.982, 9.225, 19.152], [9.433, 8.07, 20.687], [9.219, 2.702, 22.791], [7.479, 7.909, 24.747], [7.484, 10.351, 24.795], [5.73, 3.95, 24.375], [5.806, 2.652, 20.748], [7.481, 1.291, 23.27], [9.952, 10.317, 17.673], [7.492, 1.621, 21.237], [3.98, 2.656, 24.742], [0.104, 0.407, 19.479], [3.985, 6.536, 23.269], [9.232, 0.172, 22.981], [0.521, 6.813, 21.108], [3.979, 5.099, 24.8], [7.25, 3.63, 16.902], [2.225, 2.696, 22.789], [0.485, 5.096, 24.804], [9.227, 7.95, 22.789], [5.734, 0.173, 22.977], [5.451, 6.416, 19.009], [9.347, 1.984, 19.029], [2.261, 6.277, 18.912], [2.378, 2.516, 20.661], [7.496, 7.077, 21.082], [4.569, 3.758, 17.803], [5.734, 9.201, 24.367], [5.727, 2.699, 22.786], [3.924, 5.102, 19.229], [7.48, 5.101, 24.804], [8.95, 3.004, 20.63], [3.974, 9.086, 20.864], [0.475, 2.654, 24.745], [9.229, 3.951, 24.379], [5.604, 7.748, 20.558], [5.733, 5.42, 22.985], [3.959, 1.314, 21.147], [7.482, 6.539, 23.274], [3.916, 6.566, 21.063], [8.827, 9.986, 20.145], [2.235, 9.198, 24.367], [0.485, 6.533, 23.272], [7.835, 9.632, 18.343], [9.721, 4.658, 19.741], [2.241, 7.945, 22.782], [7.474, 2.658, 24.747], [3.989, 7.907, 24.74], [9.233, 5.424, 22.992], [2.296, 7.839, 20.384], [3.981, 1.287, 23.267], [0.629, 4.947, 18.417], [0.739, 9.203, 20.387], [8.83, 7.819, 18.837], [0.432, 1.83, 21.106], [0.49, 7.904, 24.739], [7.164, 3.926, 20.116], [2.233, 5.418, 22.982], [9.232, 9.202, 24.372], [4.115, 3.848, 20.762], [7.202, 0.75, 17.199], [0.483, 10.345, 24.798], [5.625, 1.963, 17.337], [3.975, 10.435, 19.377], [5.974, 5.602, 15.251], [2.23, 0.17, 22.978], [0.48, 1.286, 23.272], [2.231, 3.95, 24.375], [2.156, 0.986, 19.295], [5.734, 7.948, 22.782], [6.572, 4.022, 15.27], [10.44, 8.364, 16.43], [9.219, 1.848, 16.58], [5.869, 8.772, 15.105], [7.83, 8.533, 16.637], [7.729, 5.717, 18.516], [3.882, 6.924, 11.587], [1.101, 7.67, 12.925], [2.165, 3.739, 19.122], [7.543, 8.441, 14.759], [8.456, 9.836, 14.428], [5.519, 1.422, 19.225], [3.85, 8.884, 16.35], [10.334, 6.164, 17.123], [4.121, 0.7, 17.148], [6.958, 7.888, 13.046], [7.988, 3.708, 14.328], [0.8, 10.425, 13.011], [2.62, 2.789, 16.314], [0.44, 3.547, 16.968], [10.123, 5.004, 15.072]]}, "structure_after_r2SCAN": {"cell_angstrom": [10.5, 10.5, 30.0], "elements": "O O O O O O Si O O O O Si O Si O O O O O O Si Si O O O Si O O Si Si O O Si O O O Si Si O O O Si O Si O Si O O O O O Si Si Si O O Si Si O Si O Si O Si O O O Si O O O Si O O O Hf O O O Hf Hf Hf O O O Hf Hf O O O O O O O O O O O Hf O O Hf O Hf O Hf O O Hf Hf O O Hf O O Hf Hf Hf O O O O O Hf Hf Hf O O O O O O Hf O O O Hf Hf O O Hf Hf O O Tc Sr Sr O O Sr O O O Tc O O Sr O O O O O Sr O Sr", "tags": "100011010110110101000100011010111101001101001011100110001101101100100010121122221211212212122221111112212112212121122112222121111212211211122212111111111111111111111", "positions_angstrom": [[1.024, 3.91, 14.326], [0.661, 9.747, 8.171], [6.392, 0.08, 5.907], [7.056, 6.276, 7.796], [9.161, 1.137, 11.807], [6.531, 4.432, 9.612], [3.548, 4.322, 8.418], [7.24, 6.747, 15.345], [1.014, 5.761, 5.548], [0.069, 5.316, 12.49], [7.316, 5.525, 11.87], [2.032, 4.522, 5.847], [2.297, 8.664, 10.124], [6.434, 9.32, 9.945], [0.21, 8.219, 6.053], [8.568, 2.038, 9.437], [8.786, 9.761, 6.896], [3.603, 5.333, 9.666], [6.623, 9.384, 8.321], [3.448, 2.837, 9.066], [7.683, 5.137, 8.727], [3.552, 8.506, 11.152], [4.848, 4.446, 7.449], [6.923, 8.059, 5.971], [3.56, 4.6, 5.196], [10.405, 5.757, 9.421], [5.0, 4.503, 11.791], [0.083, 6.417, 7.96], [1.674, 9.989, 9.412], [8.781, 2.547, 7.921], [7.249, 8.028, 10.553], [2.528, 4.65, 12.138], [1.679, 9.248, 13.346], [3.081, 9.326, 12.498], [0.452, 0.403, 5.793], [0.809, 2.6, 12.076], [10.4, 6.648, 6.35], [6.131, 1.59, 6.474], [0.564, 4.365, 9.71], [9.067, 7.347, 12.387], [1.228, 3.154, 5.398], [1.149, 4.054, 12.733], [7.602, 1.926, 7.033], [0.953, 1.858, 6.36], [0.388, 6.943, 10.454], [5.069, 4.354, 5.842], [8.774, 5.771, 9.731], [4.912, 9.106, 10.482], [7.085, 2.77, 11.528], [2.431, 1.623, 6.969], [10.278, 2.245, 7.414], [0.296, 1.089, 11.802], [7.93, 1.532, 10.821], [3.51, 1.493, 8.161], [5.62, 2.829, 5.522], [5.017, 1.381, 7.627], [7.566, 7.137, 11.843], [6.5, 4.262, 11.216], [8.871, 6.285, 5.863], [3.688, 5.361, 11.279], [0.872, 0.456, 10.437], [7.275, 6.494, 6.205], [4.426, 2.913, 14.908], [0.07, 6.878, 11.998], [2.263, 4.556, 7.459], [8.531, 4.134, 7.789], [7.01, 0.213, 10.577], [10.399, 9.663, 6.726], [6.222, 5.468, 5.45], [3.064, 0.186, 8.97], [1.781, 9.209, 14.942], [7.186, 9.444, 6.786], [1.693, 9.42, 18.288], [2.859, 10.921, 24.478], [4.89, 9.705, 18.833], [8.335, 8.541, 20.364], [8.095, 3.274, 22.477], [6.355, 8.481, 24.433], [6.361, 10.923, 24.481], [4.606, 4.522, 24.061], [4.684, 3.213, 20.427], [6.358, 1.863, 22.956], [8.882, 10.797, 17.389], [6.377, 2.234, 20.929], [2.856, 3.228, 24.428], [-1.074, 0.93, 19.23], [2.861, 7.108, 22.955], [8.108, 0.744, 22.667], [-0.582, 7.318, 20.815], [2.856, 5.671, 24.486], [6.117, 4.113, 16.565], [1.101, 3.268, 22.476], [-0.639, 5.668, 24.491], [8.103, 8.522, 22.475], [4.61, 0.745, 22.664], [4.254, 7.024, 18.609], [8.189, 2.5, 18.735], [1.167, 6.79, 18.701], [1.23, 3.083, 20.342], [6.386, 7.635, 20.716], [3.544, 4.158, 17.633], [4.611, 9.773, 24.053], [4.604, 3.271, 22.473], [2.827, 5.635, 18.972], [6.356, 5.672, 24.49], [7.809, 3.611, 20.272], [2.848, 9.624, 20.539], [-0.649, 3.226, 24.431], [8.105, 4.522, 24.065], [4.493, 8.302, 20.241], [4.61, 5.992, 22.671], [2.796, 1.871, 20.811], [6.358, 7.111, 22.961], [2.831, 7.103, 20.76], [7.661, 10.422, 19.807], [1.112, 9.77, 24.054], [-0.638, 7.105, 22.958], [6.81, 9.985, 17.966], [8.519, 5.262, 19.297], [1.117, 8.517, 22.469], [6.351, 3.229, 24.434], [2.865, 8.478, 24.426], [8.109, 5.996, 22.678], [1.165, 8.373, 20.108], [2.858, 1.859, 22.953], [-0.46, 5.473, 18.054], [-0.387, 9.742, 20.156], [8.0, 8.245, 18.434], [-0.706, 2.384, 20.791], [-0.634, 8.476, 24.425], [5.994, 4.489, 19.728], [1.11, 5.99, 22.668], [8.109, 9.774, 24.058], [2.948, 4.395, 20.508], [6.132, 1.076, 16.871], [-0.641, 10.917, 24.484], [4.58, 2.341, 17.104], [2.822, 10.995, 19.082], [4.641, 5.672, 14.47], [1.106, 0.742, 22.665], [-0.643, 1.858, 22.958], [1.107, 4.521, 24.061], [0.993, 1.558, 18.952], [4.611, 8.52, 22.469], [5.551, 4.261, 14.872], [10.355, 8.997, 16.425], [8.115, 2.298, 16.283], [4.953, 8.848, 14.527], [6.018, 8.475, 16.714], [6.562, 6.317, 18.047], [3.789, 6.953, 11.603], [0.987, 7.824, 12.909], [1.066, 4.274, 18.744], [6.576, 8.284, 14.848], [7.749, 9.533, 14.896], [4.489, 1.857, 18.99], [3.531, 9.01, 16.527], [10.0, 6.73, 16.544], [3.078, 1.11, 16.993], [6.646, 7.743, 13.052], [7.054, 3.935, 14.086], [0.737, 10.554, 12.991], [1.448, 3.111, 16.467], [-0.788, 4.036, 16.74], [9.372, 5.382, 14.682]]}, "run_times": ["melt and quench of 2 cells with the learned potential PET-MAD, 64 runs (165 atoms): 2,570 to 5,866 s each on 4 vCPUs (AMD EPYC, Intel Xeon).", "r²SCAN relaxation, 127 runs (165 atoms): 171 to 1,228 s each on 16 vCPUs (AMD EPYC, Intel Xeon).", "HSE06 single point, 4 runs (165 atoms): 699 to 2,235 s each on 16 vCPUs (AMD EPYC, Intel Xeon)."]}